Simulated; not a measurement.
{"formula": "BaSrRu2O8", "space_group": "R-3", "property": "magnetic ground state among collinear orders", "method": {"name": "r²SCAN", "program": "dft", "known_error": "On insulators without a U in our tests, it told rightly whether a magnet has a net moment or is an antiferromagnet in 124 of 135, missed measured ordered moments by 0.4 μB on average, and gave an order to 9 of 22 that really have none. Its competing phases and elements may have used any of our builds. Put on one zero, their energies agreed within 0.13 meV per atom in nine of ten, but about one magnetic run in fifty ended in another state."}, "notes": ["The moments are spins alone, and a site's is that within a sphere whose radius is about 0.4 of its atom's shortest bond. That holds only a third to three quarters of a 4d or 5d ion's spin.", "A label such as O1 counts that element's sites, in the structure's order."], "caution": "Some of these results are doubtful; see the notes after them.", "values": {"magnetic_order": "antiferromagnetic", "kind_of_order_is_decided_in_this_method": true, "net_moment_μB_per_formula_unit": 0.0, "site_moments_μB": {"Ru": [0.8, -0.8], "O1": [0.23, -0.23], "O2": [0.16, -0.16]}, "list_of_orders": [{"order": "the ground state's order (spins opposed in all of the Ru–Ru pairs at 4.82 Å and none at 4.98 Å)", "energy_meV_per_magnetic_atom": -2.0}, {"order": "spins opposed in all of the Ru–Ru pairs at 4.82 Å and all at 4.98 Å", "energy_meV_per_magnetic_atom": -1.3}, {"order": "spins opposed in 1/3 of the Ru–Ru pairs at 4.82 Å and 1/3 at 4.98 Å", "energy_meV_per_magnetic_atom": -1.2}, {"order": "spins opposed in 2/3 of the Ru–Ru pairs at 4.82 Å and 1/3 at 4.98 Å", "energy_meV_per_magnetic_atom": -0.3}, {"order": "parallel spins", "energy_meV_per_magnetic_atom": 0}]}, "structure": {"cell": {"a": 5.5, "c": 22.365}, "sites": [["Ba", "3a", 0, 0, 0], ["Sr", "3b", 0, 0, 0.5], ["Ru", "6c", 0, 0, 0.2523], ["O", "6c", 0, 0, 0.3314], ["O", "18f", 0.0036, 0.3801, 0.4354]], "relaxed_in": "r²SCAN", "starting_structure": "a calculated one from the Alexandria database"}, "ground_state": {"method": "r²SCAN", "program": "dft", "energy_above_hull_meV_per_atom": 78}, "notes_on_the_results": {"notes": ["By their coarse meshes of k-points, the list's energies can be several meV off.", "Spins are opposed in all of the Ru–Ru pairs at 4.82 Å and in none at 4.98 Å. The spins form (001) layers 3.6 to 3.8 Å apart, two up and two down.", "This is the lowest state found from nine collinear starts. The list's distances and energies, per Ru, are from rougher runs with fewer k-points, on the structure relaxed from parallel spins. With the full k-points, and relaxed only where that promised a gain, this state lies 2.0 meV per Ru below parallel spins. Relaxing this order promised next to no gain, so its structure is the one to which the parallel start relaxed. The list leaves out further states, from +0.2 up.", "Without a U, the gap in r²SCAN of a compound with moments on an open d shell can be several times too narrow.", "The ground state leaves out spin–orbit coupling, which is strong on Ru, and can change or remove the moments, and with them the order and any gap."]}}